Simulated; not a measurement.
{"formula": "Mg2FeCoGe2", "space_group": "Ibam", "property": "magnetic moments under pressure", "method": {"name": "r²SCAN, from cells of slightly less and more volume with the shape and atoms relaxed, at 0 K", "program": "dft", "known_error": "In our tests of r²SCAN on three strongly magnetic metals, the net moment's fall with pressure was within 12% of the measured one in two of them, but three times too small in YFe₂, and in 29 crystals whose d ln m/d ln V was 1 or more, another meta-GGA found no magnetic order in half, and typically differed by a factor of two in the rest."}, "notes": ["The remaining notes are on the crystal's structure and ground state.", "r²SCAN puts the magnetic metals Cr, Fe and Co too low in energy beside many of their compounds, so one that has been made can seem unstable, most of all where that element is among its competing phases.", "r²SCAN can give a metal moments that are too large, or that the real one lacks, and can choose the wrong order."], "values": {"log_moment_slope_with_log_volume": 1.08, "hydrostatic_bulk_modulus_GPa": 81.9}, "structure": {"cell": {"a": 5.611, "b": 12.496, "c": 5.466}, "sites": [["Mg", "8j", 0.247, 0.3376, 0], ["Fe", "4a", 0, 0, 0.25], ["Co", "4b", 0.5, 0, 0.25], ["Ge", "8j", 0.2524, 0.1167, 0]], "relaxed_in": "r²SCAN", "starting_structure": "a calculated one from the Alexandria database"}, "ground_state": {"method": "r²SCAN", "program": "dft", "energy_above_hull_meV_per_atom": 80, "magnetic_order": "ferrimagnetic"}, "notes_on_the_results": {"notes": ["With 2% less and more volume (steps of 0.02 in ln V), and the shape and atoms relaxed, in the same magnetic order, the pressure changes by +1.71 and −1.57 GPa, which is a bulk modulus of 81.9 GPa. Each 1% of volume changes a by 0.39%, b by 0.28% and c by 0.32%.", "The integral of the spin density's size, which is 0.78 μB per atom, changes by −2.24% when squeezed and by +2.08% when stretched, so d ln m/d ln V is 1.08. The net moment changes by −0.009 and +0.010 μB per formula unit."]}, "run_times": {"this_property": ["r²SCAN relaxation in a fixed cell, 6 runs (12 atoms, 480 k-points, spin-polarised): from 22 s (2 steps) to 69 s (3 steps) on 16 vCPUs, summing to 4.4 min."]}}